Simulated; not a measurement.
{"formula": "CuPS3", "space_group": "P4_2/mnm", "property": "orbital make-up of the electronic states", "method": {"name": "r²SCAN, with Löwdin's projections of the states", "program": "our DFT code", "known_error": "In our tests on 61 crystals, our DFT code and VASP agreed within 0.05 eV on a centre and 1 point on a share nine times in ten, but another choice of orbitals often changes a share by 10 to 60% of itself, and typically moves a centre by 0.1 eV, or by 0.3 for an early metal's d and 0.7 for a metal's p."}, "notes": ["Our DFT code projects the states on free atoms' orbitals, made orthogonal by Löwdin's method, and our own script averages over energy, so counts and shares are approximate.", "A shell's centre is the mean energy of the middle 80% of its filled states, over all its element's atoms, and its marks are the means around their 10% and 90% points. Its count includes its share of the bonds, so a formally empty shell has one too.", "Energies are from the valence-band top, and states are counted down to −12 eV, or −17 for P 3p and S 3p. A shell may have gaps between its marks, so its centre is a mean and needn't be a level. Weight in a distant band can pull a mark far out, and the centre too.", "The shares of the highest filled and the lowest empty state are means over any states that are degenerate with them. Those within 0.3 eV can differ, since a flatter band nearby can outweigh that state.", "The rest of the states lies in shells that aren't named, such as most elements' outer s, or in no orbital, as between the atoms. Most metals' empty p shells aren't projected on, so their neighbours' counts and shares take in part of that weight.", "The remaining notes are on the crystal's structure and ground state.", "r²SCAN puts Cu's and Ag's filled d levels too high, so such a compound's gap is typically 0.6 to 1.1 eV too narrow, and can close."], "structure": {"cell": {"a": 5.318, "c": 14.904}, "sites": [["Cu", "4d", 0, 0.5, 0.25], ["P", "4e", 0, 0, 0.0957], ["S", "4f", 0.209, 0.209, 0], ["S", "8j", 0.2671, 0.2671, 0.3365]], "relaxed_in": "r²SCAN", "starting_structure": "a calculated one from the Materials Project"}, "values": {"filled_shells": {"Cu 3d": {"electrons_per_atom": 9.7, "centre_eV": -1.76, "lower_mark_eV": -3.7, "upper_mark_eV": -0.5}, "P 3p": {"electrons_per_atom": 2.8, "centre_eV": null, "lower_mark_eV": null, "upper_mark_eV": -3.8}, "S 3p": {"electrons_per_atom": 4.5, "centre_eV": -3.81, "lower_mark_eV": -7.3, "upper_mark_eV": -0.9}}, "shares_within_0.3_eV_of_the_valence_band_top_percent": {"Cu 3d": 49, "S 3p": 46, "P 3p": 1, "the rest": 3}, "shares_within_0.3_eV_of_the_conduction_band_bottom_percent": {"S 3p": 52, "P 3p": 16, "Cu 3d": 3, "the rest": 29}, "shares_of_the_highest_filled_state_percent": {"S 3p": 54, "Cu 3d": 44, "the rest": 2}, "shares_of_the_lowest_empty_state_percent": {"S 3p": 46, "P 3p": 23, "Cu 3d": 7, "the rest": 24}}, "ground_state": {"method": "r²SCAN", "program": "our DFT code", "energy_above_hull_meV_per_atom": 0, "magnetic_order": "none"}, "notes_on_the_results": {"notes": ["Part of P 3p lies far down, among the s bands, which pull its lower mark down to −14.3 eV, and can pull its centre too, which comes out at −8.28 eV, so neither is given as a value."]}, "run_times": {"this_property": ["Our DFT code, r²SCAN single point with density of states (20 atoms, 75 k-points, 484-point k-mesh for the density of states): 31 s on 16 vCPUs (Intel Xeon)."]}}